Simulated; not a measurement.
{"subject": "A step of wet etching: the Si–O bond of SiF₃–OSi(NH₂)₃, attacked in water by water, with 3 further water molecules", "context": "The cluster is a free molecule that stands for one site of silicon oxynitride, with no lattice to hold it. The etchant is met in rinses and every aqueous bath. Clusters and etchants are crossed systematically, so this needn't be a workable etch, and one step's rate isn't a film's etch rate.", "cluster_smiles": "N[Si](N)(N)[O:2][Si:1](F)(F)F", "etchant_smiles": "[OH2:3]", "numbered_atoms": "1 is the centre, 2 leaves it, and 3 or an atom like it attacks. Protons on N, O, S and halogens are free to move, so the names are of the starting forms.", "total_charge": 0, "method": {"search": "A learned potential (OrbMol-v2), with a correction for the solvent that we fitted to DFT, searched at random for the complexes, intermediates and saddles, with protons passing directly or by way of the other molecules. It kept only paths on which the named etchant breaks the named bond, though a water may bind the centre too, and which leave the cluster's other bonds whole. So an attack by another of the molecules, on another bond or on a capping group may be faster. Most of that search ran on a quicker network that we taught to copy the potential, which then refined the lowest. All structures are closed shells, so no path by way of radicals, or of the solid's own electrons and holes, was searched.", "structures_and_vibrations": "B3LYP-D4 in PySCF, in a C-PCM continuum of water with SMD's radii (but at least 2 Å for metals), then converged the lowest candidates, followed each saddle downhill to both its ends by relaxations in short steps, and gave the vibrations, by differences of its forces. Its basis is def2-SVP on H to F, and def2-TZVP on heavier atoms without the main groups' f functions, with diffuse functions on N, chalcogens and halogens. Every structure, vibration and energy here is from DFT or beyond. ", "energies": "Final energies are single points by PySCF, in the def2-TZVPD basis with density fitting, in SMD's continuum of water at 25 °C, with SMD18's radii for Br and I and at least 2 Å for each metal. Elements past Kr have def2's scalar-relativistic core potentials, and there is no other relativity, no spin–orbit coupling and no counterpoise correction. The second continuum is C-PCM, with 1.2 times the van der Waals radii (1.32 Å for H, and at least 2.4 Å for metals) and no surface tensions. The values in a vacuum are on the same structures. There most ions with two or more negative charges don't bind their last electrons, which only the basis holds in. CCSD(T) is a composite estimate of its basis limit in a vacuum, with ωB97M-V's solvation energy added: Hartree–Fock in quadruple zeta, MP2's correlation extrapolated from triple and quadruple zeta (both by PySCF), and Psi4's DLPNO-CCSD(T) less its local MP2 in triple zeta, with its normal cut-offs, but for a tight one on pairs and looser ones on triples. The bases are jun-cc-pV(n+d)Z for H, B to F and Al to Cl, cc-pwCVnZ for the d block, and aug-cc-pwCVnZ less its highest diffuse shell for the heavier p block, with core potentials from Cu on. The d block's outer cores and the heavier p block's d shells are correlated, and other cores are frozen. On 14 small reactions of ours, the local approximation was 0.014 eV (0.6% of their mean size) from canonical CCSD(T) on average, and at most 0.04 eV (3%), and bound every complex a little too weakly.", "charges_and_bond_orders": "Charges, Wiberg's bond orders (both in intrinsic atomic orbitals) and frontier levels are ωB97M-V's in SMD. Atoms are numbered by their lines in that point's own structure, and angles are in degrees.", "free_energies": "A free energy adds to each method's energy the zero-point and thermal terms of a rigid rotor and harmonic oscillator, with Grimme's free-rotor entropy for soft modes, at 1 mol/L. Each state is the lowest arrangement that was found for it, with no symmetry number or entropy of conformers, so values are for one bond. Changes of conformer and of hydrogen bonds, the moves of protons away from an intermediate's centre or within the reactants' and products' complexes, and a metal's uptake of water are all taken to be fast.", "barriers_and_rates": "The barrier is the largest rise in free energy along the path, from the separate reactants, their complex, or any intermediate that is reached before that rise's top. B3LYP-D4, with estimated thermal terms, judges which minima off the path are so reached. But where such a minimum seemed deep enough to raise the barrier, and its way in lay within about 30 kJ/mol of that top, ωB97M-V at 25 °C settles it for all methods. Every method's barrier is along the path that is lowest by ωB97M-V, which needn't be its own lowest. Rates are Eyring's, with no tunnelling or recrossing. The continuum is that of pure water at 25 °C at every temperature, which is a rough stand-in for a hot or concentrated bath, and its own entropy is counted in the energy. Bringing molecules together costs a gas's entropy here, so a barrier from the separate reactants probably grows too fast with temperature, by roughly 15 kJ/mol in 100 K, and these rates give no reliable activation energy."}, "known_errors": "These calculations missed their check against measurements, in every method. On 31 measured rates of molecules in water, ωB97M-V's barriers are 13 kJ/mol (17%) off on average, which is over a hundredfold in rate. It orders 49 of 53 clearly different pairs of molecules' rates rightly, but its differences are about as far off as the measured ones are large. Against 19 etch rates of Si, Ge and their compounds, each taken as one site's barrier, it's 27 kJ/mol (30%) off, and orders only 16 of 21 clear pairs rightly, so it doesn't predict selectivities. Its 22 activation energies are 30 kJ/mol (51%) too low on average. No molecule tested an oxidation, fluoride's attack on Si, or any bond of Si or Ge but Si–O, and nothing tested HfO₂, ZrO₂, a low-k film or any III–V compound but AlN. For Si–O bonds, ωB97M-V's barriers are 13 kJ/mol (19%) too high on average for four methylsiloxanes with H₃O⁺ and OH⁻, but 30 (30%) too low against six etch rates of silica. In our own tests, three new searches in place of the one, with an earlier and less thorough way of following them up, moved 102 barriers by 4 kJ/mol (6%) on average, 13 of them by over 10, and by at most 26. Converging and vibrating the structures again in a triple-zeta basis on every atom moved 21 smaller cases' barriers by 1.2 kJ/mol (1.4%) on average, and by at most 4. The forces leave out the grid's response. Adding it, on a finer grid, moved 34 structures' free energies by 0.3 kJ/mol on average (0.4% of a typical barrier), and by at most 3.", "separate_reactants": {"about": "The zero of every level is the cluster alone at 1 mol/L, and the etchant together with its waters at 13.8 mol/L, which is pure water's 55.3 shared among such clusters, each in the continuum.", "cluster": {"centre": "Si6", "centre's_charge": 2.14, "centre's_neighbours": [{"atoms": "Si6–O5", "group": "O(Si), which leaves", "length_ang": 1.574, "bond_order": 0.83, "charge": -1.02, "hydrogen_bonds_accepted": 0}, {"atoms": "Si6–F7", "group": "F", "length_ang": 1.587, "bond_order": 0.66, "charge": -0.57, "hydrogen_bonds_accepted": 0, "angle_from_the_leaving_atom": 111}, {"atoms": "Si6–F8", "group": "F", "length_ang": 1.589, "bond_order": 0.65, "charge": -0.57, "hydrogen_bonds_accepted": 0, "angle_from_the_leaving_atom": 113}, {"atoms": "Si6–F9", "group": "F", "length_ang": 1.588, "bond_order": 0.66, "charge": -0.57, "hydrogen_bonds_accepted": 0, "angle_from_the_leaving_atom": 113}], "highest_filled_eV": -9.486, "lowest_empty_eV": 0.623}, "etchant_with_its_waters": {"molecules": "4 H₂O", "highest_filled_eV": -11.552}}, "mechanism": "associative: the centre takes a new group, and the bond breaks afterwards", "lowest_path_found": [{"point": "the reactants' complex", "molecules": "Si₂H₆N₃OF₃ + 4 H₂O", "free_energy_at_25_C_kJ_per_mol": {"ωB97M-V": 20.8, "PBE0-D3(BJ)": 17.6, "r²SCAN-D4": 14.6, "LC-ωPBE-D3(BJ)": 20.2, "ωB97M-V in C-PCM": 29.3}, "energy_without_thermal_terms_by_ωB97M-V_kJ_per_mol": -35.1, "centre": "Si6", "centre's_charge": 2.13, "centre's_neighbours": [{"atoms": "Si6–O5", "group": "O(Si), which leaves", "length_ang": 1.568, "bond_order": 0.81, "charge": -1.01, "hydrogen_bonds_accepted": 0}, {"atoms": "Si6–F7", "group": "F", "length_ang": 1.592, "bond_order": 0.65, "charge": -0.57, "hydrogen_bonds_accepted": 0, "angle_from_the_leaving_atom": 111}, {"atoms": "Si6–F8", "group": "F", "length_ang": 1.584, "bond_order": 0.66, "charge": -0.57, "hydrogen_bonds_accepted": 0, "angle_from_the_leaving_atom": 115}, {"atoms": "Si6–F9", "group": "F", "length_ang": 1.586, "bond_order": 0.66, "charge": -0.57, "hydrogen_bonds_accepted": 0, "angle_from_the_leaving_atom": 113}]}, {"point": "saddle 1", "what": "Between the two ends of its descents, Si6–O11 forms.", "unstable_mode_per_cm": "59i", "that_mode_mostly_changes": ["Si6–O11"], "free_energy_at_25_C_kJ_per_mol": {"ωB97M-V": 21.6, "PBE0-D3(BJ)": 19.0, "r²SCAN-D4": 16.5, "LC-ωPBE-D3(BJ)": 22.7, "ωB97M-V in C-PCM": 26.1}, "energy_without_thermal_terms_by_ωB97M-V_kJ_per_mol": -34.0, "centre": "Si6", "centre's_charge": 2.11, "centre's_neighbours": [{"atoms": "Si6–O5", "group": "O(Si), which leaves", "length_ang": 1.571, "bond_order": 0.81, "charge": -1.01, "hydrogen_bonds_accepted": 0}, {"atoms": "Si6–F7", "group": "F", "length_ang": 1.587, "bond_order": 0.66, "charge": -0.57, "hydrogen_bonds_accepted": 0, "angle_from_the_leaving_atom": 114}, {"atoms": "Si6–F8", "group": "F", "length_ang": 1.587, "bond_order": 0.65, "charge": -0.57, "hydrogen_bonds_accepted": 0, "angle_from_the_leaving_atom": 117}, {"atoms": "Si6–F9", "group": "F", "length_ang": 1.603, "bond_order": 0.63, "charge": -0.58, "hydrogen_bonds_accepted": 0, "angle_from_the_leaving_atom": 108}, {"atoms": "Si6–O11", "group": "OH₂", "length_ang": 2.808, "bond_order": 0.08, "charge": -0.82, "hydrogen_bonds_accepted": 0, "angle_from_the_leaving_atom": 79}]}, {"point": "intermediate 1", "what": "an adduct", "molecules": "Si₂H₈N₃O₂F₃ + 3 H₂O", "free_energy_at_25_C_kJ_per_mol": {"ωB97M-V": 9.1, "PBE0-D3(BJ)": 1.5, "r²SCAN-D4": -1.8, "LC-ωPBE-D3(BJ)": 4.1, "ωB97M-V in C-PCM": 12.0}, "energy_without_thermal_terms_by_ωB97M-V_kJ_per_mol": -54.9, "centre": "Si6", "centre's_charge": 2.04, "centre's_neighbours": [{"atoms": "Si6–O5", "group": "O(Si), which leaves", "length_ang": 1.624, "bond_order": 0.71, "charge": -1.02, "hydrogen_bonds_accepted": 0}, {"atoms": "Si6–F7", "group": "F", "length_ang": 1.63, "bond_order": 0.6, "charge": -0.6, "hydrogen_bonds_accepted": 0, "angle_from_the_leaving_atom": 119}, {"atoms": "Si6–F8", "group": "F", "length_ang": 1.672, "bond_order": 0.55, "charge": -0.63, "hydrogen_bonds_accepted": 0, "angle_from_the_leaving_atom": 96}, {"atoms": "Si6–F9", "group": "F", "length_ang": 1.629, "bond_order": 0.6, "charge": -0.6, "hydrogen_bonds_accepted": 0, "angle_from_the_leaving_atom": 117}, {"atoms": "Si6–O10", "group": "OH₂", "length_ang": 1.86, "bond_order": 0.43, "charge": -0.73, "hydrogen_bonds_accepted": 0, "angle_from_the_leaving_atom": 92}]}, {"point": "saddle 2", "what": "Between the two ends of its descents, H23 moves from O11 to N1 and H25 moves from O13 to O11.", "unstable_mode_per_cm": "596i", "that_mode_mostly_changes": ["O11–H25", "O13–H25"], "free_energy_at_25_C_kJ_per_mol": {"ωB97M-V": 15.4, "PBE0-D3(BJ)": 3.3, "r²SCAN-D4": -3.9, "LC-ωPBE-D3(BJ)": 6.8, "ωB97M-V in C-PCM": 22.1}, "energy_without_thermal_terms_by_ωB97M-V_kJ_per_mol": -37.8, "centre": "Si6", "centre's_charge": 2.02, "centre's_neighbours": [{"atoms": "Si6–O5", "group": "O(Si), which leaves", "length_ang": 1.644, "bond_order": 0.69, "charge": -1.01, "hydrogen_bonds_accepted": 0}, {"atoms": "Si6–F7", "group": "F", "length_ang": 1.688, "bond_order": 0.52, "charge": -0.65, "hydrogen_bonds_accepted": 0, "angle_from_the_leaving_atom": 94}, {"atoms": "Si6–F8", "group": "F", "length_ang": 1.64, "bond_order": 0.61, "charge": -0.6, "hydrogen_bonds_accepted": 0, "angle_from_the_leaving_atom": 118}, {"atoms": "Si6–F9", "group": "F", "length_ang": 1.695, "bond_order": 0.51, "charge": -0.65, "hydrogen_bonds_accepted": 0, "angle_from_the_leaving_atom": 94}, {"atoms": "Si6–O13", "group": "OH₂", "length_ang": 1.717, "bond_order": 0.59, "charge": -0.79, "hydrogen_bonds_accepted": 0, "angle_from_the_leaving_atom": 117}], "other_changing_bonds": [{"atoms": "N1–H23", "length_ang": 1.631, "bond_order": 0.19}, {"atoms": "O11–H23", "length_ang": 1.037, "bond_order": 0.65}, {"atoms": "O11–H25", "length_ang": 1.245, "bond_order": 0.39}, {"atoms": "O13–H25", "length_ang": 1.178, "bond_order": 0.44}]}, {"point": "intermediate 2", "what": "an adduct", "molecules": "Si₂H₈N₃O₂F₃ + 3 H₂O", "free_energy_at_25_C_kJ_per_mol": {"ωB97M-V": -29.7, "PBE0-D3(BJ)": -33.2, "r²SCAN-D4": -36.5, "LC-ωPBE-D3(BJ)": -34.6, "ωB97M-V in C-PCM": -20.1}, "energy_without_thermal_terms_by_ωB97M-V_kJ_per_mol": -99.5, "centre": "Si6", "centre's_charge": 2.0, "centre's_neighbours": [{"atoms": "Si6–O5", "group": "O(Si), which leaves", "length_ang": 1.651, "bond_order": 0.66, "charge": -1.01, "hydrogen_bonds_accepted": 0}, {"atoms": "Si6–F7", "group": "F", "length_ang": 1.705, "bond_order": 0.49, "charge": -0.62, "hydrogen_bonds_accepted": 1, "angle_from_the_leaving_atom": 92}, {"atoms": "Si6–F8", "group": "F", "length_ang": 1.635, "bond_order": 0.6, "charge": -0.6, "hydrogen_bonds_accepted": 0, "angle_from_the_leaving_atom": 116}, {"atoms": "Si6–F9", "group": "F", "length_ang": 1.732, "bond_order": 0.48, "charge": -0.62, "hydrogen_bonds_accepted": 1, "angle_from_the_leaving_atom": 92}, {"atoms": "Si6–O10", "group": "OH", "length_ang": 1.671, "bond_order": 0.7, "charge": -0.89, "hydrogen_bonds_accepted": 1, "angle_from_the_leaving_atom": 120}]}, {"point": "saddle 3", "what": "Between the two ends of its descents, H26 moves from O13 to O5.", "unstable_mode_per_cm": "523i", "that_mode_mostly_changes": ["O5–H26", "O13–H26"], "free_energy_at_25_C_kJ_per_mol": {"ωB97M-V": 26.9, "PBE0-D3(BJ)": 20.4, "r²SCAN-D4": 12.6, "LC-ωPBE-D3(BJ)": 20.6, "ωB97M-V in C-PCM": 35.6}, "energy_without_thermal_terms_by_ωB97M-V_kJ_per_mol": -28.7, "centre": "Si6", "centre's_charge": 2.01, "centre's_neighbours": [{"atoms": "Si6–O5", "group": "O(Si), which leaves", "length_ang": 1.812, "bond_order": 0.48, "charge": -0.93, "hydrogen_bonds_accepted": 1}, {"atoms": "Si6–F7", "group": "F", "length_ang": 1.683, "bond_order": 0.54, "charge": -0.64, "hydrogen_bonds_accepted": 0, "angle_from_the_leaving_atom": 174}, {"atoms": "Si6–F8", "group": "F", "length_ang": 1.644, "bond_order": 0.57, "charge": -0.59, "hydrogen_bonds_accepted": 0, "angle_from_the_leaving_atom": 88}, {"atoms": "Si6–F9", "group": "F", "length_ang": 1.64, "bond_order": 0.59, "charge": -0.6, "hydrogen_bonds_accepted": 0, "angle_from_the_leaving_atom": 87}, {"atoms": "Si6–O11", "group": "OH", "length_ang": 1.644, "bond_order": 0.76, "charge": -0.94, "hydrogen_bonds_accepted": 0, "angle_from_the_leaving_atom": 94}], "other_changing_bonds": [{"atoms": "O5–H26", "length_ang": 1.246, "bond_order": 0.37}, {"atoms": "O13–H26", "length_ang": 1.175, "bond_order": 0.45}]}, {"point": "intermediate 3", "what": "an adduct", "molecules": "Si₂H₈N₃O₂F₃ + 3 H₂O", "free_energy_at_25_C_kJ_per_mol": {"ωB97M-V": 22.0, "PBE0-D3(BJ)": 19.3, "r²SCAN-D4": 13.7, "LC-ωPBE-D3(BJ)": 18.9, "ωB97M-V in C-PCM": 26.9}, "energy_without_thermal_terms_by_ωB97M-V_kJ_per_mol": -37.1, "centre": "Si6", "centre's_charge": 2.02, "centre's_neighbours": [{"atoms": "Si6–O5", "group": "OH(Si), which leaves", "length_ang": 1.892, "bond_order": 0.4, "charge": -0.86, "hydrogen_bonds_accepted": 0}, {"atoms": "Si6–F7", "group": "F", "length_ang": 1.628, "bond_order": 0.6, "charge": -0.6, "hydrogen_bonds_accepted": 0, "angle_from_the_leaving_atom": 86}, {"atoms": "Si6–F8", "group": "F", "length_ang": 1.632, "bond_order": 0.58, "charge": -0.59, "hydrogen_bonds_accepted": 0, "angle_from_the_leaving_atom": 85}, {"atoms": "Si6–F9", "group": "F", "length_ang": 1.665, "bond_order": 0.55, "charge": -0.63, "hydrogen_bonds_accepted": 0, "angle_from_the_leaving_atom": 173}, {"atoms": "Si6–O11", "group": "OH", "length_ang": 1.631, "bond_order": 0.78, "charge": -0.93, "hydrogen_bonds_accepted": 0, "angle_from_the_leaving_atom": 92}]}, {"point": "saddle 4", "what": "Between the two ends of its descents, Si6–O5 breaks.", "unstable_mode_per_cm": "37i", "that_mode_mostly_changes": ["O5–Si6"], "free_energy_at_25_C_kJ_per_mol": {"ωB97M-V": 26.3, "PBE0-D3(BJ)": 20.2, "r²SCAN-D4": 16.6, "LC-ωPBE-D3(BJ)": 25.7, "ωB97M-V in C-PCM": 29.4}, "energy_without_thermal_terms_by_ωB97M-V_kJ_per_mol": -27.7, "centre": "Si6", "centre's_charge": 2.07, "centre's_neighbours": [{"atoms": "Si6–O5", "group": "OH(Si), which leaves", "length_ang": 2.437, "bond_order": 0.16, "charge": -0.89, "hydrogen_bonds_accepted": 0}, {"atoms": "Si6–F7", "group": "F", "length_ang": 1.618, "bond_order": 0.61, "charge": -0.6, "hydrogen_bonds_accepted": 0, "angle_from_the_leaving_atom": 175}, {"atoms": "Si6–F8", "group": "F", "length_ang": 1.599, "bond_order": 0.63, "charge": -0.58, "hydrogen_bonds_accepted": 0, "angle_from_the_leaving_atom": 78}, {"atoms": "Si6–F9", "group": "F", "length_ang": 1.598, "bond_order": 0.63, "charge": -0.58, "hydrogen_bonds_accepted": 0, "angle_from_the_leaving_atom": 77}, {"atoms": "Si6–O10", "group": "OH", "length_ang": 1.595, "bond_order": 0.85, "charge": -0.94, "hydrogen_bonds_accepted": 0, "angle_from_the_leaving_atom": 84}]}, {"point": "the products' complex", "molecules": "SiH₂O₂F₃⁻ + SiH₈N₃O⁺ + 2 H₂O", "free_energy_at_25_C_kJ_per_mol": {"ωB97M-V": -27.2, "PBE0-D3(BJ)": -29.4, "r²SCAN-D4": -33.6, "LC-ωPBE-D3(BJ)": -30.8, "ωB97M-V in C-PCM": -19.8}, "energy_without_thermal_terms_by_ωB97M-V_kJ_per_mol": -93.5, "centre": "Si6", "centre's_charge": 2.0, "centre's_neighbours": [{"atoms": "Si6–O5", "group": "OH(Si), which leaves", "length_ang": 4.34, "bond_order": 0, "charge": -0.94, "hydrogen_bonds_accepted": 0}, {"atoms": "Si6–F7", "group": "F", "length_ang": 1.71, "bond_order": 0.51, "charge": -0.65, "hydrogen_bonds_accepted": 0}, {"atoms": "Si6–F8", "group": "F", "length_ang": 1.709, "bond_order": 0.48, "charge": -0.62, "hydrogen_bonds_accepted": 1}, {"atoms": "Si6–F9", "group": "F", "length_ang": 1.639, "bond_order": 0.59, "charge": -0.6, "hydrogen_bonds_accepted": 0}, {"atoms": "Si6–O10", "group": "OH", "length_ang": 1.674, "bond_order": 0.69, "charge": -0.89, "hydrogen_bonds_accepted": 1}, {"atoms": "Si6–O11", "group": "OH", "length_ang": 1.673, "bond_order": 0.69, "charge": -0.89, "hydrogen_bonds_accepted": 1}]}], "barrier": {"at_25_C_kJ_per_mol": {"ωB97M-V": 56.6, "PBE0-D3(BJ)": 53.6, "r²SCAN-D4": 53.2, "LC-ωPBE-D3(BJ)": 60.3, "ωB97M-V in C-PCM": 55.6}, "range_over_the_methods_kJ_per_mol": 7.1, "that_range_as_percent_of_ωB97M-V's_barrier": 13, "by_ωB97M-V_it_runs": "from intermediate 2 to saddle 3", "its_parts_by_ωB97M-V_kJ_per_mol": {"energy_in_a_vacuum": 57.3, "the_continuum": 13.4, "zero_point_energy": -16.4, "thermal_enthalpy": -2.2, "minus_T_times_entropy": 4.5}, "the_same_rise_by_the_structures'_B3LYP-D4_kJ_per_mol": 58.5}, "rates": [{"celsius": 25, "barrier_by_ωB97M-V_kJ_per_mol": 56.6, "log10_of_the_rate_per_second_in_pure_water": {"ωB97M-V": 2.9, "PBE0-D3(BJ)": 3.4, "r²SCAN-D4": 3.5, "LC-ωPBE-D3(BJ)": 2.2, "ωB97M-V in C-PCM": 3.0}}, {"celsius": 80, "barrier_by_ωB97M-V_kJ_per_mol": 57.4, "log10_of_the_rate_per_second_in_pure_water": {"ωB97M-V": 4.4, "PBE0-D3(BJ)": 4.8, "r²SCAN-D4": 5.1, "LC-ωPBE-D3(BJ)": 4.0, "ωB97M-V in C-PCM": 4.5}}, {"celsius": 160, "barrier_by_ωB97M-V_kJ_per_mol": 58.7, "log10_of_the_rate_per_second_in_pure_water": {"ωB97M-V": 5.9, "PBE0-D3(BJ)": 6.2, "r²SCAN-D4": 6.6, "LC-ωPBE-D3(BJ)": 5.8, "ωB97M-V in C-PCM": 5.4}}], "another_path": {"mechanism": "associative: the centre takes a new group, and the bond breaks afterwards", "points": ["the reactants' complex", "saddle 1", "intermediate 1", "saddle 2", "intermediate 2", {"point": "saddle 5", "what": "Between the two ends of its descents, Si6–O13 forms.", "unstable_mode_per_cm": "60i", "that_mode_mostly_changes": ["Si6–O13"], "free_energy_at_25_C_kJ_per_mol": {"ωB97M-V": 0.7, "PBE0-D3(BJ)": 2.6, "r²SCAN-D4": -3.9, "LC-ωPBE-D3(BJ)": -1.5, "ωB97M-V in C-PCM": 5.2}, "energy_without_thermal_terms_by_ωB97M-V_kJ_per_mol": -63.3, "centre": "Si6", "centre's_charge": 1.99, "centre's_neighbours": [{"atoms": "Si6–O5", "group": "O(Si), which leaves", "length_ang": 1.708, "bond_order": 0.58, "charge": -1.01, "hydrogen_bonds_accepted": 0}, {"atoms": "Si6–F7", "group": "F", "length_ang": 1.697, "bond_order": 0.53, "charge": -0.64, "hydrogen_bonds_accepted": 0, "angle_from_the_leaving_atom": 166}, {"atoms": "Si6–F8", "group": "F", "length_ang": 1.641, "bond_order": 0.57, "charge": -0.62, "hydrogen_bonds_accepted": 0, "angle_from_the_leaving_atom": 98}, {"atoms": "Si6–F9", "group": "F", "length_ang": 1.668, "bond_order": 0.56, "charge": -0.62, "hydrogen_bonds_accepted": 0, "angle_from_the_leaving_atom": 90}, {"atoms": "Si6–O10", "group": "OH", "length_ang": 1.703, "bond_order": 0.64, "charge": -0.89, "hydrogen_bonds_accepted": 1, "angle_from_the_leaving_atom": 89}, {"atoms": "Si6–O13", "group": "OH₂", "length_ang": 2.815, "bond_order": 0.08, "charge": -0.76, "hydrogen_bonds_accepted": 1, "angle_from_the_leaving_atom": 84}]}, {"point": "intermediate 4", "what": "an adduct", "molecules": "Si₂H₁₀N₃O₃F₃ + 2 H₂O", "free_energy_at_25_C_kJ_per_mol": {"ωB97M-V": -8.3, "PBE0-D3(BJ)": -5.5, "r²SCAN-D4": -14.7, "LC-ωPBE-D3(BJ)": -13.9, "ωB97M-V in C-PCM": 0.6}, "energy_without_thermal_terms_by_ωB97M-V_kJ_per_mol": -80.1, "centre": "Si6", "centre's_charge": 1.94, "centre's_neighbours": [{"atoms": "Si6–O5", "group": "O(Si), which leaves", "length_ang": 1.735, "bond_order": 0.54, "charge": -1.01, "hydrogen_bonds_accepted": 0}, {"atoms": "Si6–F7", "group": "F", "length_ang": 1.708, "bond_order": 0.51, "charge": -0.65, "hydrogen_bonds_accepted": 0, "angle_from_the_leaving_atom": 174}, {"atoms": "Si6–F8", "group": "F", "length_ang": 1.7, "bond_order": 0.51, "charge": -0.65, "hydrogen_bonds_accepted": 0, "angle_from_the_leaving_atom": 90}, {"atoms": "Si6–F9", "group": "F", "length_ang": 1.689, "bond_order": 0.52, "charge": -0.64, "hydrogen_bonds_accepted": 0, "angle_from_the_leaving_atom": 93}, {"atoms": "Si6–O10", "group": "OH₂", "length_ang": 1.973, "bond_order": 0.34, "charge": -0.7, "hydrogen_bonds_accepted": 0, "angle_from_the_leaving_atom": 89}, {"atoms": "Si6–O13", "group": "OH", "length_ang": 1.744, "bond_order": 0.57, "charge": -0.9, "hydrogen_bonds_accepted": 1, "angle_from_the_leaving_atom": 91}]}, {"point": "saddle 6", "what": "Between the two ends of its descents, Si6–O5 breaks, H21 moves from O10 to O11, H24 moves from O12 to O5 and H27 moves from O11 to O12.", "unstable_mode_per_cm": "462i", "that_mode_mostly_changes": ["O11–H27", "O12–H27"], "free_energy_at_25_C_kJ_per_mol": {"ωB97M-V": 28.8, "PBE0-D3(BJ)": 27.5, "r²SCAN-D4": 11.2, "LC-ωPBE-D3(BJ)": 19.8, "ωB97M-V in C-PCM": 41.7}, "energy_without_thermal_terms_by_ωB97M-V_kJ_per_mol": -33.1, "centre": "Si6", "centre's_charge": 1.92, "centre's_neighbours": [{"atoms": "Si6–O5", "group": "O(Si), which leaves", "length_ang": 1.86, "bond_order": 0.44, "charge": -0.98, "hydrogen_bonds_accepted": 1}, {"atoms": "Si6–F7", "group": "F", "length_ang": 1.7, "bond_order": 0.5, "charge": -0.65, "hydrogen_bonds_accepted": 0, "angle_from_the_leaving_atom": 89}, {"atoms": "Si6–F8", "group": "F", "length_ang": 1.714, "bond_order": 0.5, "charge": -0.66, "hydrogen_bonds_accepted": 0, "angle_from_the_leaving_atom": 179}, {"atoms": "Si6–F9", "group": "F", "length_ang": 1.719, "bond_order": 0.47, "charge": -0.65, "hydrogen_bonds_accepted": 0, "angle_from_the_leaving_atom": 89}, {"atoms": "Si6–O10", "group": "OH", "length_ang": 1.781, "bond_order": 0.54, "charge": -0.86, "hydrogen_bonds_accepted": 1, "angle_from_the_leaving_atom": 89}, {"atoms": "Si6–O13", "group": "OH", "length_ang": 1.769, "bond_order": 0.56, "charge": -0.91, "hydrogen_bonds_accepted": 1, "angle_from_the_leaving_atom": 90}], "other_changing_bonds": [{"atoms": "O5–H24", "length_ang": 1.496, "bond_order": 0.19}, {"atoms": "O10–H21", "length_ang": 1.496, "bond_order": 0.21}, {"atoms": "O11–H21", "length_ang": 1.041, "bond_order": 0.63}, {"atoms": "O11–H27", "length_ang": 1.276, "bond_order": 0.36}, {"atoms": "O12–H24", "length_ang": 1.041, "bond_order": 0.63}, {"atoms": "O12–H27", "length_ang": 1.151, "bond_order": 0.48}]}, "the products' complex"], "barrier_at_25_C_kJ_per_mol": {"ωB97M-V": 58.5, "PBE0-D3(BJ)": 60.7, "r²SCAN-D4": 47.7, "LC-ωPBE-D3(BJ)": 54.4, "ωB97M-V in C-PCM": 61.8}}, "net_reaction": {"about": "That bond's reaction with the neutral reagent, between separate molecules in the continuum with no explicit water, each at 1 mol/L but for water, which is pure. Against eight measured equilibria, ωB97M-V's net reactions are 28 kJ/mol (109%) too favourable for the four in which HF replaces a borate's OH, and 6 (47%) off on average for the rest.", "smiles": "N[Si](N)(N)O[Si](F)(F)F + O >> N[Si](N)(N)O + O[Si](F)(F)F", "free_energy_at_25_C_kJ_per_mol": {"ωB97M-V": 10.0, "PBE0-D3(BJ)": 10.7, "r²SCAN-D4": 9.5, "LC-ωPBE-D3(BJ)": 12.5, "CCSD(T)": 10.5, "ωB97M-V in C-PCM": 10.2}, "energy_without_thermal_terms_by_ωB97M-V_kJ_per_mol": 27.2}, "other_saddles_or_held_points": {"about": "These are the structures' own B3LYP-D4 energies, with no thermal terms, above the reactants' complex. None is on the paths above.", "list": [{"between": ["the products' complex", "an adduct"], "is_a_saddle": true, "energy_kJ_per_mol": 1.7, "changing_bonds_ang": ["O–Si 2.36"]}, {"between": ["intermediate 4", "an adduct"], "is_a_saddle": true, "energy_kJ_per_mol": 5.8, "changing_bonds_ang": ["O–H 1.51", "O–H 1.04", "O–H 1.31", "O–H 1.13"]}, {"between": ["the products' complex", "intermediate 2"], "is_a_saddle": true, "energy_kJ_per_mol": 21.1, "changing_bonds_ang": ["O–Si 2.93"]}]}, "starts_in_the_search": 9815, "series": ["SiF₃ bound to another Si through O, in which what changes is the group that leaves", "SiF₃–OSi(NH₂)₃ with each etchant"], "structures_ang": {"the separate cluster": ["N -1.439 -0.045 1.647", "Si -0.482 -0.443 0.292", "N -1.521 -1.065 -0.890", "N 0.865 -1.498 0.346", "O 0.237 1.044 -0.050", "Si 1.352 1.809 -0.855", "F 0.982 3.342 -1.035", "F 1.585 1.226 -2.314", "F 2.766 1.776 -0.133", "H -2.011 -0.763 2.087", "H -1.089 0.612 2.341", "H -1.176 -1.535 -1.723", "H -2.473 -0.728 -1.004", "H 0.706 -2.501 0.424", "H 1.698 -1.232 0.868"], "the reactants' complex": ["N 1.752 0.043 -0.432", "Si 0.797 -0.413 0.914", "N 1.040 0.745 2.160", "N 1.008 -2.105 1.093", "O -0.825 -0.263 0.619", "Si -2.383 -0.402 0.499", "F -2.911 -1.632 1.359", "F -2.908 -0.670 -0.971", "F -3.158 0.865 1.055", "O -0.250 -2.891 -1.508", "O -0.100 -0.149 -2.564", "O 0.000 3.040 0.766", "O -1.514 2.069 -1.405", "H 2.423 -0.632 -0.797", "H 2.149 0.982 -0.461", "H 1.999 0.913 2.468", "H 0.427 0.708 2.975", "H 1.957 -2.466 1.194", "H 0.387 -2.603 1.732", "H 0.213 -2.708 -0.661", "H -0.257 -2.030 -1.972", "H 0.326 -0.023 -3.424", "H 0.620 -0.025 -1.893", "H 0.412 2.311 1.295", "H 0.742 3.604 0.501", "H -1.020 1.357 -1.860", "H -0.924 2.376 -0.682"], "saddle 1": ["N -1.978 -1.172 -0.759", "Si -1.283 0.395 -0.544", "N -2.156 1.611 -1.339", "N -1.091 0.888 1.087", "O 0.263 0.201 -1.116", "Si 1.594 -0.361 -1.733", "F 2.664 0.749 -2.111", "F 2.299 -1.554 -0.959", "F 1.251 -1.025 -3.151", "O 0.978 -1.132 2.227", "O 2.519 0.641 0.722", "O -0.306 -2.955 0.646", "O 0.876 2.931 1.079", "H -2.925 -1.300 -0.397", "H -1.947 -1.555 -1.707", "H -1.888 2.591 -1.265", "H -2.631 1.423 -2.219", "H -0.531 0.284 1.695", "H -1.929 1.195 1.580", "H 0.564 -1.848 1.681", "H 1.360 -1.579 2.997", "H 2.025 0.012 1.292", "H 2.036 1.488 0.826", "H -0.918 -2.362 0.130", "H 0.285 -3.343 -0.016", "H 0.102 2.308 1.075", "H 0.765 3.469 0.281"], "intermediate 1": ["N -1.448 -2.202 -1.584", "Si -0.786 -1.315 -0.286", "N -1.596 -1.174 1.242", "N 0.754 -2.008 0.075", "O -0.703 0.240 -0.787", "Si -0.300 1.378 -1.873", "F 0.823 1.041 -3.005", "F -1.526 1.039 -2.959", "F -0.890 2.878 -1.641", "O 1.136 1.945 -0.836", "O 0.500 2.723 1.554", "O 2.729 -0.051 -0.349", "O 0.090 0.391 2.845", "H -2.200 -1.801 -2.142", "H -1.544 -3.213 -1.520", "H -2.463 -0.634 1.237", "H -1.770 -2.049 1.740", "H 0.962 -2.225 1.049", "H 1.076 -2.771 -0.520", "H 0.874 2.287 0.087", "H 1.817 1.208 -0.674", "H 0.304 1.888 2.061", "H -0.322 3.236 1.573", "H 3.269 -0.320 -1.108", "H -0.538 -0.182 2.319", "H -0.314 0.476 3.722", "H 2.065 -0.787 -0.219"], "saddle 2": ["N 1.371 0.764 -1.455", "Si 0.076 -0.387 -1.738", "N -0.392 -0.671 -3.356", "N 0.660 -1.824 -0.971", "O -1.271 0.152 -0.998", "Si -1.856 1.223 0.103", "F -2.744 0.051 0.933", "F -3.266 1.991 -0.233", "F -1.031 2.544 -0.566", "O -0.758 -0.376 3.332", "O 1.430 1.775 1.009", "O 1.034 -1.691 1.818", "O -0.914 1.467 1.517", "H 2.302 0.390 -1.661", "H 1.277 1.627 -1.995", "H 0.263 -1.110 -4.001", "H -0.965 0.016 -3.844", "H 0.082 -2.656 -1.102", "H 1.625 -2.079 -1.193", "H -1.557 -0.909 3.460", "H -0.134 -0.951 2.811", "H 1.949 1.197 1.593", "H 1.476 1.351 0.063", "H 1.230 -2.607 2.065", "H 0.231 1.668 1.325", "H -0.975 0.762 2.247", "H 0.854 -1.719 0.836"], "intermediate 2": ["N 1.282 -0.345 0.972", "Si 1.125 0.546 -0.622", "N 2.283 0.057 -1.740", "N 1.250 2.179 -0.134", "O -0.334 0.124 -1.139", "Si -1.839 -0.550 -1.072", "F -2.579 0.960 -0.788", "F -2.657 -0.650 -2.484", "F -1.199 -2.126 -1.399", "O -2.462 -1.090 0.381", "O -1.077 0.331 2.449", "O -1.363 2.727 1.002", "O 0.841 -3.046 0.184", "H 0.501 -0.102 1.629", "H 2.168 -0.166 1.459", "H 3.234 0.419 -1.727", "H 2.205 -0.812 -2.264", "H 1.363 2.884 -0.864", "H 1.876 2.399 0.642", "H -1.661 -0.209 1.877", "H -2.289 -2.026 0.561", "H -1.200 1.243 2.097", "H 1.558 -3.411 -0.356", "H -1.914 2.239 0.360", "H -0.455 2.645 0.624", "H 1.222 -1.377 0.802", "H 0.122 -2.843 -0.450"], "saddle 3": ["N 0.058 -1.967 0.779", "Si 1.082 -0.564 0.880", "N 0.555 0.248 2.275", "N 2.780 -0.696 0.979", "O 0.757 0.274 -0.539", "Si 0.845 -0.179 -2.291", "F 1.099 -0.570 -3.908", "F 1.798 -1.443 -1.847", "F 1.514 1.294 -2.558", "O -2.536 1.802 0.677", "O -0.780 -0.377 -2.438", "O -2.266 -0.760 -0.112", "O -0.189 2.463 -0.130", "H 0.235 -2.604 0.000", "H -0.001 -2.525 1.632", "H 1.074 1.036 2.651", "H -0.432 0.302 2.517", "H 3.314 -0.920 0.143", "H 3.200 -1.125 1.801", "H -0.259 2.980 -0.951", "H -2.513 0.830 0.471", "H -1.524 -1.289 0.308", "H -1.321 -0.403 -1.616", "H -3.017 -1.365 -0.206", "H -2.622 1.864 1.641", "H 0.289 1.414 -0.354", "H -1.142 2.278 0.198"], "intermediate 3": ["N 0.032 -1.970 0.800", "Si 1.074 -0.592 0.931", "N 0.535 0.250 2.294", "N 2.767 -0.722 1.012", "O 0.772 0.246 -0.525", "Si 0.838 -0.251 -2.350", "F 1.563 1.187 -2.585", "F 1.730 -1.514 -1.826", "F 1.085 -0.679 -3.941", "O -2.570 1.863 0.701", "O -0.785 -0.371 -2.448", "O -2.254 -0.707 -0.156", "O -0.129 2.578 -0.152", "H 0.212 -2.614 0.028", "H -0.072 -2.519 1.654", "H 1.065 1.025 2.685", "H -0.449 0.297 2.545", "H 3.305 -0.921 0.172", "H 3.200 -1.143 1.831", "H -1.058 2.409 0.171", "H -2.519 0.902 0.472", "H -1.543 -1.254 0.287", "H -1.328 -0.392 -1.623", "H -3.018 -1.293 -0.271", "H -2.654 1.893 1.666", "H 0.425 1.219 -0.391", "H -0.222 3.074 -0.980"], "saddle 4": ["N 0.072 -1.341 -1.331", "Si -0.693 0.180 -1.059", "N -2.383 0.148 -1.470", "N 0.179 1.356 -1.921", "O -0.786 0.400 0.578", "Si -2.214 -0.842 2.113", "F -3.061 -1.629 3.244", "F -0.862 -1.695 2.158", "F -2.029 0.560 2.858", "O -3.174 -0.953 0.845", "O 1.265 1.453 1.871", "O 2.816 -1.238 -0.700", "O 3.080 1.411 -0.143", "H -0.253 -2.125 -0.764", "H 0.146 -1.650 -2.302", "H -2.635 -0.368 -2.315", "H -2.865 1.050 -1.493", "H -0.257 2.247 -2.148", "H 1.175 1.480 -1.741", "H 4.001 1.612 0.085", "H -2.942 -0.552 -0.066", "H -0.001 0.775 1.074", "H 1.993 1.470 1.196", "H 1.839 -1.291 -0.893", "H 2.941 -1.767 0.102", "H 1.584 0.868 2.575", "H 3.065 0.441 -0.353"], "the products' complex": ["N -0.590 1.180 -0.743", "Si -1.804 -0.123 -1.205", "N -1.863 0.052 -2.886", "N -3.325 0.140 -0.535", "O -1.204 -1.459 -0.501", "Si 1.358 0.183 2.593", "F 0.488 -0.510 3.891", "F 2.242 0.896 1.316", "F 2.283 1.010 3.664", "O 1.886 -1.321 2.082", "O -0.024 0.918 2.002", "O 1.387 -1.991 -0.564", "O 2.152 0.561 -1.386", "H 0.341 1.046 -1.187", "H -0.908 2.123 -0.992", "H -1.030 0.249 -3.437", "H -2.562 -0.442 -3.437", "H -3.978 0.826 -0.904", "H -3.577 -0.183 0.395", "H 1.574 -2.051 2.638", "H -0.406 1.170 0.288", "H 1.626 -1.820 0.377", "H -0.825 0.716 2.508", "H 1.750 -1.210 -1.035", "H -0.227 -1.679 -0.553", "H 2.853 0.945 -1.934", "H 2.382 0.772 -0.457"], "saddle 5": ["N 0.978 0.472 -2.147", "Si 0.036 -0.665 -1.266", "N -0.422 -2.014 -2.173", "N 1.186 -1.171 0.078", "O -1.209 -0.055 -0.487", "Si -1.855 1.012 0.681", "F -2.110 2.113 1.947", "F -3.414 0.974 0.170", "F -1.273 2.305 -0.199", "O -1.744 -0.231 1.839", "O 2.073 2.574 -0.571", "O -0.702 -2.700 1.549", "O 0.832 1.258 1.481", "H 1.837 0.113 -2.570", "H 0.472 0.995 -2.865", "H 0.152 -2.363 -2.937", "H -1.042 -2.732 -1.804", "H 2.099 -1.516 -0.238", "H 1.334 -0.365 0.721", "H -1.959 0.059 2.737", "H -1.137 -1.824 1.725", "H 1.660 3.403 -0.857", "H 1.682 1.876 -1.160", "H -0.495 -3.063 2.423", "H 0.994 1.566 2.385", "H 1.297 1.892 0.885", "H 0.730 -1.914 0.651"], "intermediate 4": ["N 1.150 1.235 -1.724", "Si 0.274 -0.357 -1.334", "N -0.137 -1.158 -2.760", "N 1.417 -1.298 -0.467", "O -1.002 0.111 -0.521", "Si -1.647 0.948 0.855", "F -2.360 1.631 2.249", "F -3.190 0.902 0.143", "F -1.302 2.472 0.212", "O -2.154 -0.799 1.617", "O 1.960 2.148 0.809", "O -0.293 -2.643 1.355", "O -0.138 0.774 1.711", "H 1.928 1.109 -2.382", "H 0.518 1.930 -2.139", "H -0.992 -0.935 -3.265", "H 0.561 -1.585 -3.364", "H 1.938 -2.004 -0.989", "H 2.049 -0.822 0.178", "H -2.961 -1.156 1.210", "H -1.446 -1.513 1.531", "H 2.760 1.705 1.129", "H 1.547 1.665 -0.851", "H 0.179 -2.790 2.189", "H 1.198 1.648 1.220", "H -0.233 1.011 2.644", "H 0.374 -2.230 0.743"], "saddle 6": ["N 1.770 -0.217 -2.021", "Si 1.504 0.372 -0.283", "N 2.637 -0.285 0.785", "N 1.775 2.041 -0.398", "O 0.054 -0.258 0.060", "Si -1.475 -0.297 -0.998", "F -2.058 -1.576 -0.042", "F -2.890 -0.315 -1.966", "F -0.821 1.004 -1.912", "O -2.254 0.854 0.113", "O -2.475 0.216 2.554", "O -0.367 -0.961 2.455", "O -0.670 -1.412 -2.112", "H 0.930 -0.812 -2.263", "H 1.828 0.539 -2.712", "H 3.601 0.037 0.821", "H 2.521 -1.204 1.202", "H 1.301 2.597 -1.105", "H 1.937 2.583 0.448", "H -1.894 1.746 0.015", "H -2.437 0.534 1.563", "H -0.501 -1.922 2.517", "H 2.619 -0.784 -2.126", "H -0.152 -0.739 1.462", "H -2.422 1.011 3.109", "H -0.687 -2.319 -1.779", "H -1.377 -0.431 2.611"]}, "run_times": ["search by a learned potential (OrbMol-v2) plus a model of solvation (27 atoms): 754 s on 32 vCPUs (AMD EPYC).", "convergence of saddles, with the descents to their ends, by B3LYP-D4 in C-PCM water, in PySCF, 9 runs (27 atoms): 292 to 1,039 s each on 8 vCPUs (Intel Xeon).", "relaxation of the lowest candidates by B3LYP-D4 in C-PCM water, in PySCF, 8 runs (15 to 27 atoms): 45 to 582 s each on 8 vCPUs (AMD EPYC, Intel Xeon).", "vibrations by B3LYP-D4 in C-PCM water, in PySCF, 12 runs (27 atoms): 411 to 925 s each on 32 vCPUs (AMD EPYC, Intel Xeon).", "def2-TZVPD single points in PySCF, in four functionals in SMD water, and in ωB97M-V also in C-PCM and a vacuum, 13 runs (27 atoms): 541 to 924 s each on 8 vCPUs (AMD EPYC, Intel Xeon).", "search by a learned potential (OrbMol-v2) plus a model of solvation, 3 runs (12 to 15 atoms): 99 to 287 s each on 16 vCPUs (AMD EPYC).", "vibrations by B3LYP-D4 in C-PCM water, in PySCF (15 atoms): 196 s on 16 vCPUs (AMD EPYC).", "relaxation of the lowest candidates by B3LYP-D4 in C-PCM water, in PySCF, 4 runs (3 to 12 atoms): 16 to 146 s each on 4 vCPUs (AMD EPYC).", "vibrations by B3LYP-D4 in C-PCM water, in PySCF, 4 runs (3 to 12 atoms): 7 to 235 s each on 4 vCPUs (AMD EPYC, Intel Xeon).", "search by a learned potential (OrbMol-v2) plus a model of solvation, 2 runs (3 to 6 atoms): 10 to 93 s each on 4 vCPUs (AMD EPYC).", "def2-TZVPD single points in PySCF, in four functionals in SMD water, and in ωB97M-V also in C-PCM and a vacuum, 5 runs (3 to 15 atoms): 18 to 232 s each on 4 vCPUs (AMD EPYC, Intel Xeon)."]}